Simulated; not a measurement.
{"formula": "La6Sb2TeSe3", "space_group": "C2/m", "property": "electric field gradients and quadrupole couplings", "method": {"name": "r²SCAN+rVV10", "program": "dft", "known_error": "In our tests on 74 crystals, 83 quadrupole couplings of various elements lay typically 10% from the measured ones, and within 25% four times in five, though small ones can be far off."}, "notes": ["Spin–orbit coupling is left out, which can move the gradients at and beside Sb and Te. In our tests it moved some heavy elements' by next to nothing, and Bi's in Bi₂Se₃ by over half."], "caution": "Some of these results are doubtful; see the notes after them.", "structure": {"cell": {"a": 19.382, "b": 4.454, "c": 8.904, "beta": 103.14}, "sites": [["La", "4i", 0.1644, 0, 0.5902], ["La", "4i", 0.1718, 0, 0.0778], ["La", "4i", 0.497, 0, 0.2639], ["Sb", "4i", 0.3342, 0, 0.6681], ["Te", "2a", 0, 0, 0], ["Se", "2c", 0, 0, 0.5], ["Se", "4i", 0.334, 0, 0.1661]], "relaxed_in": "r²SCAN+rVV10", "starting_structure": "a calculated one from the Alexandria database"}, "values": {"sites": null}, "ground_state": {"method": "r²SCAN+rVV10", "program": "dft", "energy_above_hull_meV_per_atom": 17, "magnetic_order": "none"}, "notes_on_the_results": {"notes": ["The gradients are for atoms at rest. Vzz is the tensor's principal value of largest size, in 10²¹ V/m², and η its asymmetry. C_Q is the size of eQVzz/h, for ¹²¹Sb, which has spin 5/2 and Q = −543 mb (Stone, IAEA, INDC(NDS)-0833, 2021). A site's number counts its element's sites in the structure's order. None is given as a value, since a gradient at Sb didn't settle.", "The gradient at Sb didn't settle, since its Vzz of about −0.77 changes by 0.20 on a coarser mesh of k-points.", "Vzz at other sites: La1 +0.90, La2 +2.94, La3 −3.03, Te +2.46 (with η = 0.87, so of unsure sign), Se1 −1.57 (with η = 0.89, so of unsure sign), Se2 −1.58.", "At another element's site that isn't called unsure, a coarser mesh of k-points may change the gradient by up to a quarter, or by 0.04 × 10²¹ V/m² where it is small."]}, "run_times": {"this_property": ["r²SCAN+rVV10 single point with electric field gradients, 2 runs (12 atoms): 29 s (588 k-points) and 30 s (270 k-points) on 16 vCPUs (AMD EPYC)."]}}